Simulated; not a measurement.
{"formula": "Rb3Ba2NpO6", "space_group": "C2/m", "property": "effective masses", "method": {"name": "r²SCAN without spin–orbit coupling or phonons, as the bare bands' conductivity masses, averaged over each edge's carriers at 300 K", "program": "The DFT code and BoltzTraP2 26.3.1"}, "notes": ["A carrier's mass is the harmonic mean over directions.", "The distance to the next band is the least at one k-point, among the states within 0.1 eV of the edge.", "A density-of-states mass is that of one band with both spins which would hold as many carriers.", "The moments are held in their order, which a real crystal may have lost at 300 K. Another order, even of nearly the same energy, can halve or double a heavy mass.", "Values are capped at 50 mₑ. A heavier mass is only rough, and the interpolation's noise can make it far too light.", "In reality an actinide's 5f bands are much changed by spin–orbit coupling and by correlation, which are left out, so the figures for any edge that is made of them are only a rough guide.", "Coordinates of k are in the reciprocal axes of the conventional cell.", "The remaining notes are on the crystal's structure and ground state.", "A partly filled 5f shell has several states in r²SCAN, and a calculation can end in one that is up to 0.1 eV per atom above the lowest, with another gap and another ranking of the magnetic orders.", "The ground state's moments on neptunium are the spins alone, without the orbital moments that spin–orbit coupling brings. The real moments on neptunium, and their order, may be quite different, or they may vanish.", "r²SCAN puts the filled 5f levels of neptunium too high and the empty ones too low, so the real gap may be much wider than r²SCAN's, as it was by 1.5 to 2 eV in our tests of three dioxides.", "With spin–orbit coupling a gap in r²SCAN is usually too narrow, so it needn't be nearer the real one than the gap without.", "r²SCAN can choose the wrong magnetic order, or give one to a crystal that really has none."], "caution": "Some of these results are doubtful; see the notes after them.", "structure": {"cell": {"a": 6.622, "b": 11.417, "c": 6.816, "beta": 108.64}, "sites": [["Rb", "2a", 0, 0, 0], ["Rb", "4g", 0, 0.3369, 0], ["Ba", "4h", 0, 0.1662, 0.5], ["Np", "2d", 0, 0.5, 0.5], ["O", "4i", 0.2837, 0, 0.6867], ["O", "8j", 0.2002, 0.3636, 0.6859]], "relaxed_in": "r²SCAN", "starting_structure": "a calculated one from the Alexandria database"}, "values": {"electron_mass_mₑ": 10, "electron_masses_by_direction_mₑ": {"at 3° from a": 5.7, "along b": 15, "at 3° from the normal to the ab plane": 23}, "electron_density_of_states_mass_mₑ": 7.0, "effective_density_of_conduction_states_at_300_K_per_cm3": 4.6e+20, "conduction_bottom_at": "zone-boundary point k = (0, 0, 0.5)", "distance_to_the_next_conduction_band_of_its_spin_eV": 0.0, "distance_to_the_conduction_bottom_of_the_other_spin_eV": 0.5, "hole_mass_mₑ": 26, "hole_masses_by_direction_mₑ": {"at 9° from [10−1]": 17, "at 11° from [101]": 22, "along b": "over 50"}, "hole_density_of_states_mass_mₑ": 10, "effective_density_of_valence_states_at_300_K_per_cm3": 8e+20, "valence_top_at": "near k = (0.54, 0, −0.46)", "distance_to_the_next_valence_band_of_its_spin_eV": 0.5, "distance_to_the_valence_top_of_the_other_spin_eV": 2.0}, "ground_state": {"method": "r²SCAN", "program": "dft", "energy_above_hull_meV_per_atom": 0, "magnetic_order": "ferromagnetic", "kind_of_order_is_decided_in_this_method": false}, "notes_on_the_results": {"notes": ["Holes, whose edge lies at a point near k = (0.54, 0, −0.46): 16.6 mₑ at 9° from [10−1], 22.3 at 11° from [101] and 96 along b, with a harmonic mean of 26.0. Their density-of-states mass, that of one band with both spins which would hold as many carriers as all their valleys do, is 10.1 mₑ. At the edge's own wavevector, the next band of its spin lies 0.58 eV lower. Among the states within 0.1 eV of the edge, that vertical distance falls to about 0.50 eV. The other spin's edge lies about 2.00 eV lower.", "HSE06 puts the valence top at zone-boundary point k = (0, 1, 0), so the holes' masses may differ from these.", "The gap of these bands, 1.12 eV, is well under HSE06's, 2.92, so their edges may be other states than the real ones, or have other shapes.", "The remaining notes are on the crystal's structure and ground state.", "The magnetic order is undecided, since the lowest states are too close to rank with confidence."], "on_the_method": {"known_error": "We have no test on magnets or on bands as narrow as its electrons' and holes', whose masses depend strongly on the functional, and whose real carriers often hop as small polarons."}}, "run_times": {"this_property": ["r²SCAN single point with band energies, 6 runs (12 atoms, 192 k-points, spin-polarised): from 15 s (bands at 1 k-point) to 75 s (bands at 77 k-points) on 16 vCPUs, summing to 4.3 min.", "BoltzTraP2, band interpolation and Boltzmann transport (12 atoms, 6 bands, 383 irreducible k-points): 7 s on 4 vCPUs (AMD EPYC).", "Together these used 70 vCPU-minutes."]}}